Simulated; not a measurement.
{"formula": "C7H9CoNO7", "space_group": "P-1", "property": "band gap", "method": {"name": "HSE06, without phonons or spin–orbit coupling", "program": "dft", "known_error": "In our tests on 44 magnetic insulators of 3d metals, HSE06 missed the measured gap, mostly an edge of absorption, by 0.7 eV on average, and was usually too wide."}, "notes": ["The least direct gap is taken within one spin.", "Excitations within a partly filled d shell can absorb light far below this gap.", "Coordinates of k are in the reciprocal axes of the conventional cell.", "The remaining notes are on the crystal's structure and ground state.", "r²SCAN+U+rVV10 can choose the wrong magnetic order, or give one to a crystal that really has none."], "caution": "The crystal's structure or ground state is in some doubt; see the notes after the results.", "values": {"band_gap_eV": 3.95, "gap_type": "indirect", "valence_top_at": "zone-boundary point k = (0, 0.5, 0)", "conduction_bottom_at": "zone-boundary point k = (0, 0, 0.5)", "least_direct_gap_eV": 4.02, "least_direct_gap_at": "zone-boundary point k = (0, 0.5, 0)", "sizes_of_the_largest_moments_within_atomic_spheres_μB": {"Co": 2.62}}, "structure": {"cell": {"a": 7.023, "b": 7.882, "c": 8.906, "alpha": 75.78, "beta": 67.14, "gamma": 76.16}, "sites": [["N", "2i", 0.2193, 0.042, 0.2123], ["H", "2i", -0.0006, 0.8051, 0.4698], ["H", "2i", 0.121, 0.5458, 0.1181], ["H", "2i", 0.1233, 0.9033, 0.092], ["H", "2i", 0.1782, 0.6438, 0.4854], ["H", "2i", 0.2293, 0.4493, 0.2528], ["H", "2i", 0.2969, 0.3455, 0.4948], ["H", "2i", 0.3511, 0.1668, 0.317], ["H", "2i", 0.4326, 0.6647, 0.0574], ["H", "2i", 0.4746, 0.4492, 0.3556], ["Co", "2i", 0.0231, 0.7407, 0.7798], ["C", "2i", 0.2354, 0.357, 0.8503], ["C", "2i", 0.2435, 0.9045, 0.1394], ["C", "2i", 0.2811, 0.0385, 0.706], ["C", "2i", 0.3702, 0.0519, 0.2638], ["C", "2i", 0.415, 0.7708, 0.1215], ["C", "2i", 0.4292, 0.2198, 0.8223], ["C", "2i", 0.4505, 0.0738, 0.7517], ["O", "2i", 0.0645, 0.3065, 0.9467], ["O", "2i", 0.0977, 0.7529, 0.5287], ["O", "2i", 0.1951, 0.1616, 0.6223], ["O", "2i", 0.1927, 0.4324, 0.1619], ["O", "2i", 0.24, 0.883, 0.7608], ["O", "2i", 0.2579, 0.5129, 0.7759], ["O", "2i", 0.323, 0.4512, 0.4078]], "relaxed_in": "r²SCAN+U+rVV10 (U = 2.3 eV on Co)", "starting_structure": "a measured one from the Crystallography Open Database"}, "ground_state": {"method": "r²SCAN+U+rVV10", "program": "dft", "energy_above_hull_meV_per_atom": 128, "band_gap_eV": 2.97, "magnetic_order": "ferromagnetic", "kind_of_order_is_decided_in_this_method": false}, "notes_on_the_results": {"notes": ["Both edges belong to the minority spin.", "The remaining notes are on the crystal's structure and ground state.", "The magnetic order is undecided, since the lowest states are too close to rank with confidence.", "The gap depends on the order: in r²SCAN+U+rVV10 and on the same k-points, another state, with opposed spins and no net moment, has a gap that is 0.11 eV wider."]}, "run_times": {"this_property": ["HSE06 single point with band energies (50 atoms, 18 k-points, bands at 8 k-points, spin-polarised): 2.1 min on 16 vCPUs (AMD EPYC)."]}}